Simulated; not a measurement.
{"formula": "C13H7ClF3NO2S", "space_group": "P-1", "property": "orbital make-up of the electronic states", "method": {"name": "r²SCAN+rVV10, with Löwdin's projections of the states", "program": "our DFT code", "known_error": "In our tests on 61 crystals, our DFT code and VASP agreed within 0.05 eV on a centre and 1 point on a share nine times in ten, but another choice of orbitals often changes a share by 10 to 60% of itself, and typically moves a centre by 0.1 eV, or by 0.3 for an early metal's d and 0.7 for a metal's p."}, "notes": ["Our DFT code projects the states on free atoms' orbitals, made orthogonal by Löwdin's method, and our own script averages over energy, so counts and shares are approximate.", "A shell's centre is the mean energy of the middle 80% of its filled states, over all its element's atoms, and its marks are the means around their 10% and 90% points. Its count includes its share of the bonds, so a formally empty shell has one too.", "What a shell has below the lowest energy that is counted, as in the 2s bands of N, O and F, is left out, so its count can be short.", "Energies are from the valence-band top, and states are counted down to −12 eV. A shell may have gaps between its marks, so its centre is a mean and needn't be a level. Weight in a distant band can pull a mark far out, and the centre too.", "The shares of the highest filled and the lowest empty state are means over any states that are degenerate with them. Those within 0.3 eV can differ, since a flatter band nearby can outweigh that state.", "The rest of the states lies in shells that aren't named, such as most elements' outer s, or in no orbital, as between the atoms.", "The remaining notes are on the crystal's structure and ground state.", "In a crystal of molecules, the gap in r²SCAN+rVV10 was typically 35 to 45% narrower than by G₀W₀ in our tests."], "structure": {"cell": {"a": 6.836, "b": 8.288, "c": 11.647, "alpha": 82.27, "beta": 85.32, "gamma": 71.15}, "sites": [["C", "2i", 0.0157, 0.1195, 0.3483], ["C", "2i", 0.0094, 0.2862, 0.504], ["C", "2i", 0.094, 0.7776, 0.5675], ["C", "2i", 0.159, 0.6789, 0.8693], ["C", "2i", 0.1725, 0.8459, 0.8582], ["C", "2i", 0.2042, 0.5706, 0.9712], ["C", "2i", 0.2299, 0.081, 0.3353], ["C", "2i", 0.2232, 0.2453, 0.4904], ["C", "2i", 0.2385, 0.8953, 0.9556], ["C", "2i", 0.26, 0.6269, 0.0679], ["C", "2i", 0.2794, 0.7884, 0.0596], ["C", "2i", 0.289, 0.5151, 0.1812], ["C", "2i", 0.3344, 0.144, 0.4064], ["H", "2i", 0.0743, 0.6349, 0.4299], ["H", "2i", 0.1141, 0.6336, 0.7959], ["H", "2i", 0.1989, 0.4404, 0.9756], ["H", "2i", 0.2605, 0.7475, 0.5565], ["H", "2i", 0.3165, 0.002, 0.2698], ["H", "2i", 0.3286, 0.8335, 0.1315], ["H", "2i", 0.5008, 0.1136, 0.3961], ["O", "2i", 0.2923, 0.1098, 0.0434], ["O", "2i", 0.265, 0.1469, 0.8569], ["N", "2i", 0.2671, 0.061, 0.9521], ["S", "2i", 0.1105, 0.9856, 0.73], ["Cl", "2i", 0.3547, 0.3203, 0.5812], ["F", "2i", 0.1054, 0.5295, 0.2399], ["F", "2i", 0.3754, 0.3487, 0.167], ["F", "2i", 0.4074, 0.5556, 0.2524]], "relaxed_in": "r²SCAN+rVV10", "starting_structure": "a measured one from the Crystallography Open Database"}, "values": {"filled_shells": {"C 2p": {"electrons_per_atom": 2.7, "centre_eV": -4.99, "lower_mark_eV": -9.8, "upper_mark_eV": -1.0}, "H 1s": {"electrons_per_atom": 0.7, "centre_eV": -5.77, "lower_mark_eV": -9.9, "upper_mark_eV": -3.3}, "O 2p": {"electrons_per_atom": 4.4, "centre_eV": -3.64, "lower_mark_eV": -8.4, "upper_mark_eV": -1.3}, "N 2p": {"electrons_per_atom": 1.9, "centre_eV": -7.97, "lower_mark_eV": -8.8, "upper_mark_eV": -6.5}, "S 3p": {"electrons_per_atom": 3.8, "centre_eV": -2.68, "lower_mark_eV": -7.0, "upper_mark_eV": -0.1}, "Cl 3p": {"electrons_per_atom": 5.1, "centre_eV": -2.91, "lower_mark_eV": -6.2, "upper_mark_eV": -1.0}, "F 2p": {"electrons_per_atom": 5.2, "centre_eV": -6.0, "lower_mark_eV": -9.6, "upper_mark_eV": -4.1}}, "shares_within_0.3_eV_of_the_valence_band_top_percent": {"S 3p": 51, "C 2p": 40, "O 2p": 4, "F 2p": 1, "Cl 3p": 1, "N 2p": 1, "the rest": 2}, "shares_within_0.3_eV_of_the_conduction_band_bottom_percent": {"O 2p": 39, "C 2p": 29, "N 2p": 24, "S 3p": 4, "the rest": 3}, "shares_of_the_highest_filled_state_percent": {"S 3p": 51, "C 2p": 40, "O 2p": 4, "F 2p": 1, "Cl 3p": 1, "N 2p": 1, "the rest": 2}, "shares_of_the_lowest_empty_state_percent": {"O 2p": 34, "C 2p": 34, "N 2p": 21, "S 3p": 8, "the rest": 2}}, "ground_state": {"method": "r²SCAN+rVV10", "program": "our DFT code", "energy_above_hull_meV_per_atom": 383, "magnetic_order": "none"}, "notes_on_the_results": {"notes": ["The remaining notes are on the crystal's structure and ground state.", "Its volume ends 8% smaller than in the measured structure from which it began. The calculation leaves out thermal and zero-point expansion."]}, "run_times": {"this_property": ["Our DFT code, r²SCAN+rVV10 single point with density of states (56 atoms, 48 k-points, 315-point k-mesh for the density of states): 4.4 min on 16 vCPUs (Intel Xeon)."]}}